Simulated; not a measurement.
{"formula": "Li9SrCd3", "space_group": "C2/m", "property": "electric field gradients and quadrupole couplings", "method": {"name": "r²SCAN", "program": "dft", "known_error": "These runs use the DFT code's usual PAW data, as the ground state did."}, "notes": ["The gradients are for atoms at rest. Vzz is the tensor's principal value of largest size. A coupling is the size of eQVzz/h, for the isotope's tabulated quadrupole moment Q (Stone, IAEA, INDC(NDS)-0833, 2021). A site's number counts its element's sites in the structure's order.", "The gradients are those of the magnetic state, whose order, uneven filling of the orbitals or slight distortion can give a site a gradient or an asymmetry that the structure's symmetry forbids. Where it makes a site's atoms differ, the largest is given. An NQR line leaves out the hyperfine field of that order, which would split it.", "The remaining notes are on the crystal's structure and ground state.", "r²SCAN can give a metal moments that are too large, or that the real one lacks, and can choose the wrong order."], "caution": "Some of these results are doubtful; see the notes after them.", "structure": {"cell": {"a": 5.743, "b": 14.008, "c": 7.659, "beta": 111.08}, "sites": [["Li", "2a", 0, 0, 0], ["Li", "8j", 0.1176, 0.1145, 0.7279], ["Li", "8j", 0.1578, 0.322, 0.8476], ["Sr", "2d", 0, 0.5, 0.5], ["Cd", "2b", 0, 0.5, 0], ["Cd", "4f", 0.25, 0.25, 0.5]], "relaxed_in": "r²SCAN", "starting_structure": "a calculated one from the Alexandria database"}, "values": {"sites": {"Li1": {"Vzz_1e21_V_per_m2": -0.1, "asymmetry": 0.05, "Vzz_axis": "along a (towards a neighbouring Cd)", "isotope": "7Li", "quadrupole_coupling_size_MHz": 0.101, "highest_NQR_line_MHz": 0.05}, "Li2": {"Vzz_1e21_V_per_m2": -0.1, "asymmetry": 0.26, "Vzz_axis": "at 47° to its shortest bond (to Cd)", "isotope": "7Li", "quadrupole_coupling_size_MHz": 0.094, "highest_NQR_line_MHz": 0.047}, "Li3": {"Vzz_1e21_V_per_m2": 0.09, "asymmetry": 0.79, "Vzz_axis": "towards a neighbouring Li", "isotope": "7Li", "quadrupole_coupling_size_MHz": 0.083, "highest_NQR_line_MHz": 0.045}, "Sr": {"Vzz_1e21_V_per_m2": 2.48, "asymmetry": 0.27, "isotope": "87Sr", "quadrupole_coupling_size_MHz": 18.3, "highest_NQR_line_MHz": 3.04}, "Cd1": {"Vzz_1e21_V_per_m2": -1.83, "asymmetry": 0.66}, "Cd2": {"Vzz_1e21_V_per_m2": -3.95, "asymmetry": 0.79}}}, "ground_state": {"method": "r²SCAN", "program": "dft", "energy_above_hull_meV_per_atom": 11, "magnetic_order": "ferromagnetic", "kind_of_order_is_decided_in_this_method": false}, "notes_on_the_results": {"notes": ["At Sr, Cd1 and Cd2, a coarser mesh of k-points may change the gradient by up to a quarter, or by 0.04 × 10²¹ V/m² where it is small.", "The remaining notes are on the crystal's structure and ground state.", "The magnetic order is undecided, since no order with opposed spins was tried."]}, "run_times": {"this_property": ["r²SCAN single point with electric field gradients (13 atoms, 756 k-points, spin-polarised): 2.9 min on 16 vCPUs (Intel Xeon).", "r²SCAN single point with electric field gradients on a coarser k-mesh as a check (13 atoms, 375 k-points, spin-polarised): 67 s on 16 vCPUs (Intel Xeon).", "Together these used 64 vCPU-minutes."]}}